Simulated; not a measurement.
{"formula": "LiNdTi2O6", "space_group": "Pmc2_1", "property": "second-order optical susceptibility", "method": {"name": "r²SCAN perturbation theory to third order, for the electrons at low frequency with the ions held", "program": "Our DFT code, with our own scripts for the figures over directions", "known_error": "In our tests on 17 crystals with gaps over 1.5 eV in r²SCAN, a main entry was typically 15% from the one measured with infrared light and at worst 3 times it, in NaNO₂, and small entries were far rougher."}, "notes": ["The response has local fields but no excitons, and keeps r²SCAN's own gap, which is about 3.6 eV on its k-mesh, though a mesh can miss the band edges.", "d is half of χ⁽²⁾, in Voigt's notation with x, y and z along a, b and c. Symmetry, and Kleinman's at low frequency, gives the entries that aren't listed, and all change sign in the inverted crystal.", "A powder's d is Kurtz and Perry's root mean square over orientations, which ignores phase matching. The largest d is a size, without its sign.", "The tests that give the known error had no compound of Nd.", "The remaining notes are on the crystal's structure and ground state.", "Nd is calculated as trivalent, with its 4f electrons held in the core, so their moment and levels are left out. Its PAW file is pslibrary's, regenerated with an added f projector that was set by agreement with VASP.", "The gap in r²SCAN is usually too narrow, but the 4f levels that are left out, above all Pr's and Tb's, can really lie inside a wide gap, and make the real one narrower still."], "structure": {"cell": {"a": 7.62, "b": 5.329, "c": 5.54}, "sites": [["Li", "2a", 0, 0.2106, 0], ["Nd", "2b", 0.5, 0.2354, 0.0782], ["Ti", "4c", 0.2332, 0.2619, 0.6006], ["O", "2a", 0, 0.1521, 0.6319], ["O", "2b", 0.5, 0.3257, 0.647], ["O", "4c", 0.2135, 0.4439, 0.9342], ["O", "4c", 0.2976, 0.0398, 0.3548]], "relaxed_in": "r²SCAN", "starting_structure": "a calculated one from the Materials Project"}, "values": {"powder_d_pm_per_V": 10.3, "largest_d_with_pump_and_harmonic_polarised_alike_pm_per_V": 18.2, "light_polarised_for_that_d": "along c", "d_pm_per_V": {"d33": 18.2, "d31": 7.76, "d32": 0.64}, "refractive_indices_for_light_polarised": {"along a": 2.285, "along b": 2.309, "along c": 2.216}, "miller_ratio_pm_per_V": 0.143}, "ground_state": {"method": "r²SCAN", "program": "our DFT code", "energy_above_hull_meV_per_atom": 13, "magnetic_order_without_4f_moments": "none"}, "notes_on_the_results": {"notes": ["Miller's ratio is the powder's d over the cube of the mean linear susceptibility. The run bounds its own numerical error at 0.12 pm/V in an entry of d."]}, "run_times": {"this_property": ["Our DFT code, r²SCAN DFPT Raman tensors and χ⁽²⁾ with their ground state (20 atoms, 18 k-points, 144-point k-mesh for the field's response in a reduced basis): 8.8 min on 16 vCPUs (AMD EPYC)."]}}